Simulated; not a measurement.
{"material": "amorphous Al₈₃Ti₁₇ oxide", "family": "amorphous high-κ oxides", "design": {"base": "Al", "second": "Ti", "second_percent": 17, "third": null, "third_percent": 0, "fourth": null, "fourth_percent": 0, "nitrogen": 0}, "nominal_atomic_percent": {"Al": 32.11, "O": 61.32, "Ti": 6.58}, "method": "One cell of this glass, which learned potentials quenched from the melt and DFT then relaxed. One cell's values scatter about the glass's. Springs kept the hot anions from pairing. So fast a quench leaves more disorder than a real glass has, and the composition may really crystallise or unmix. VASP then calculated the cells in r²SCAN+rVV10 at one k-point, without spin. A cell counts as relaxed if no force is over 0.15 eV/Å. A learned potential proposes how the ions follow a strain or a field, and directions in which it slides are pinned. That can leave one cell's modulus a fifth too high. The moduli are Voigt's averages, an upper bound. Neighbours are counted within 1.32 times the cation's usual distance to its three nearest anions, and their means are over the cations. The mean bond length averages each kind of bond's median. The formation energy is from the elements' crystals and molecules, whose runs had their own cutoff and k-meshes, with no correction. The electrons' responses are plain r²SCAN's. The spectrum is of independent electrons on a finer mesh, with the empty bands raised by HSE06's shift. Tauc's line is fitted where α is 30,000 to 200,000 per cm, and no gap is given where it ends well below the cells' lowest transitions. The index is at 633 nm, from ε∞ in a finite field, with that spectrum's dispersion.", "check_against_measurements": {"summary": "Against measurements on dense films and bulk glasses of oxides and oxynitrides, this method's mean error, and its root-mean-square error in a change, were: density 1% low and 5% (45 cases); Young's modulus 18% low and 21% (29 cases); index 1% high and 3% (34 cases); dielectric constant κ 3% low and 37% (76 cases); Tauc gap 13% low and 23% (31 cases, and 1 with no value). Over amorphous materials of all sorts, they were 1% high and 2% for 50 bond lengths, and 1% high and 13% for 53 coordination numbers. No formation energy or thermal conductivity was compared.", "properties": {"density": {"bar": "met", "least_change_taken_as_resolved": "12%"}, "Young's modulus": {"bar": "missed, with an error in a change of 21% (23% among films), against a bar of 11% and 64% for predicting no change", "least_change_taken_as_resolved": "26%"}, "refractive index": {"bar": "missed, with an error in a change of 4.1% among films, against a bar of 3.5% and 19% for predicting no change", "least_change_taken_as_resolved": "7%"}, "dielectric constant κ": {"bar": "missed, with an error in a change of 37% (45% among films), against a bar of 15% and 90% for predicting no change", "least_change_taken_as_resolved": "57%"}, "Tauc gap": {"bar": "missed, with an error in a change of 23%, against a bar of 9% and 39% for predicting no change", "least_change_taken_as_resolved": "26%"}, "mean bond length": {"bar": "missed, with an error in a change of 2.7% among films, against a bar of 2% and 22% for predicting no change", "least_change_taken_as_resolved": "4%"}, "mean coordination number": {"bar": "missed, with an error in a change of 13% (15% among films), against a bar of 10% and 69% for predicting no change", "least_change_taken_as_resolved": "17%"}}}, "atoms_in_the_cell": {"Al": 32, "O": 62, "Ti": 7}, "density_g_per_cm3": 3.363, "youngs_modulus_gpa": 163.814, "mean_coordination": 4.718, "mean_bond_length_angstrom": 1.835, "formation_energy_ev_per_atom": -3.229, "static_dielectric_constant": 11.047, "refractive_index": 1.827, "tauc_gap_ev": 4.034, "bulk_modulus_gpa": 127.427, "shear_modulus_gpa": 63.704, "electronic_dielectric_constant": 3.249, "hse06_gap_between_levels_at_gamma_ev": 3.932, "failures": [], "structure_from_the_learned_potential": {"cubic_cell_side_angstrom": 10.263, "positions_angstrom": {"Al": [[8.177, 9.467, 5.434], [4.484, 9.231, 1.858], [2.729, 3.848, 3.225], [8.286, 4.91, 0.367], [4.322, 5.248, 9.628], [5.474, 5.141, 2.079], [2.931, 6.395, 2.11], [4.318, 8.117, 9.27], [0.966, 8.814, 5.588], [4.29, 2.03, 1.805], [6.262, 8.008, 7.214], [8.836, 6.386, 5.653], [6.956, 5.418, 8.027], [5.33, 0.446, 4.58], [3.447, 10.105, 7.301], [9.725, 4.053, 3.791], [6.824, 7.465, 0.441], [10.183, 5.38, 8.277], [8.854, 9.784, 10.178], [7.32, 0.79, 7.901], [1.51, 6.152, 4.56], [7.36, 2.069, 4.161], [5.542, 3.25, 6.48], [8.702, 3.272, 6.561], [1.024, 8.35, 9.297], [0.606, 5.89, 1.123], [0.144, 0.502, 7.358], [2.298, 6.363, 7.506], [2.468, 0.429, 10.216], [8.753, 7.058, 2.842], [6.361, 7.793, 3.802], [1.762, 3.633, 0.175]], "O": [[1.745, 9.579, 7.004], [8.492, 5.443, 8.974], [10.014, 3.246, 2.253], [4.73, 8.95, 7.77], [3.874, 0.414, 1.029], [2.846, 2.777, 4.753], [3.887, 0.335, 5.65], [5.651, 6.129, 3.545], [1.889, 9.292, 4.161], [5.864, 2.266, 5.058], [8.759, 2.926, 4.803], [2.451, 2.289, 2.305], [3.196, 5.585, 3.729], [4.928, 4.916, 6.035], [2.682, 9.007, 9.443], [3.837, 2.996, 7.16], [5.489, 2.205, 0.363], [5.501, 7.717, 5.548], [0.537, 4.796, 9.883], [1.338, 1.945, 0.068], [5.384, 9.207, 3.397], [9.795, 9.807, 5.94], [1.994, 4.77, 1.614], [7.471, 0.483, 9.595], [7.204, 7.637, 2.234], [8.005, 7.89, 4.643], [7.272, 9.507, 6.994], [5.574, 4.407, 8.761], [6.71, 5.524, 0.858], [1.215, 6.683, 2.855], [0.764, 7.017, 8.147], [1.083, 4.422, 4.441], [9.756, 8.512, 2.764], [1.014, 7.495, 0.569], [0.253, 7.168, 5.425], [0.737, 1.168, 3.649], [2.714, 6.776, 5.85], [9.208, 5.831, 1.55], [3.487, 6.554, 8.767], [8.218, 3.208, 0.063], [9.06, 0.752, 1.225], [5.298, 8.458, 0.473], [3.364, 3.741, 9.763], [4.514, 3.701, 2.475], [1.671, 4.735, 7.468], [9.541, 4.858, 6.657], [1.307, 10.082, 1.258], [7.089, 2.332, 2.49], [8.326, 8.169, 10.176], [3.174, 8.116, 2.167], [4.284, 1.075, 3.307], [3.422, 1.031, 8.719], [7.146, 3.96, 6.886], [8.819, 1.63, 7.355], [1.11, 1.957, 6.949], [7.536, 6.687, 6.839], [10.225, 9.814, 8.962], [7.236, 0.339, 4.526], [4.254, 5.929, 1.01], [8.845, 5.605, 4.027], [6.069, 7.024, 8.825], [5.925, 1.829, 7.75]], "Ti": [[2.193, 3.247, 6.463], [0.43, 1.585, 1.901], [2.557, 1.026, 4.081], [4.484, 6.237, 5.083], [7.446, 1.859, 0.783], [4.642, 2.454, 8.959], [1.202, 8.673, 2.415]]}}, "structure_relaxed_by_dft": {"cubic_cell_side_angstrom": 10.265, "positions_angstrom": {"Al": [[8.183, 9.467, 5.434], [4.473, 9.23, 1.855], [2.71, 3.866, 3.23], [8.291, 4.895, 0.371], [4.343, 5.251, 9.626], [5.476, 5.135, 2.082], [2.934, 6.395, 2.102], [4.319, 8.112, 9.268], [0.972, 8.807, 5.592], [4.283, 2.04, 1.819], [6.266, 8.007, 7.22], [8.831, 6.382, 5.655], [6.963, 5.414, 8.027], [5.331, 0.454, 4.59], [3.446, 10.105, 7.314], [9.706, 4.053, 3.766], [6.817, 7.459, 0.44], [10.176, 5.38, 8.283], [8.86, 9.782, 10.188], [7.336, 0.792, 7.905], [1.501, 6.15, 4.548], [7.368, 2.073, 4.166], [5.566, 3.255, 6.491], [8.722, 3.274, 6.56], [1.033, 8.352, 9.289], [0.601, 5.9, 1.122], [0.153, 0.489, 7.361], [2.293, 6.344, 7.509], [2.47, 0.428, 10.22], [8.741, 7.057, 2.845], [6.352, 7.805, 3.799], [1.768, 3.645, 0.166]], "O": [[1.751, 9.554, 7.014], [8.491, 5.441, 8.982], [9.973, 3.245, 2.225], [4.736, 8.952, 7.771], [3.86, 0.422, 1.056], [2.847, 2.804, 4.765], [3.879, 0.35, 5.664], [5.632, 6.141, 3.543], [1.881, 9.301, 4.164], [5.875, 2.268, 5.068], [8.769, 2.929, 4.803], [2.44, 2.309, 2.312], [3.189, 5.593, 3.728], [4.94, 4.925, 6.051], [2.69, 9.011, 9.448], [3.869, 2.997, 7.175], [5.482, 2.198, 0.38], [5.496, 7.724, 5.55], [0.529, 4.797, 9.884], [1.347, 1.952, 0.072], [5.38, 9.226, 3.392], [9.804, 9.801, 5.939], [1.995, 4.782, 1.599], [7.481, 0.484, 9.601], [7.189, 7.624, 2.232], [7.997, 7.894, 4.638], [7.281, 9.508, 6.997], [5.589, 4.391, 8.759], [6.71, 5.504, 0.858], [1.21, 6.692, 2.847], [0.766, 7.011, 8.149], [1.068, 4.427, 4.373], [9.748, 8.51, 2.754], [1.018, 7.499, 0.558], [0.246, 7.167, 5.412], [0.749, 1.199, 3.65], [2.704, 6.752, 5.853], [9.203, 5.834, 1.55], [3.491, 6.546, 8.759], [8.209, 3.194, 0.038], [9.058, 0.751, 1.231], [5.29, 8.456, 0.473], [3.373, 3.749, 9.757], [4.504, 3.709, 2.482], [1.677, 4.711, 7.478], [9.553, 4.863, 6.657], [1.304, 10.092, 1.262], [7.099, 2.35, 2.496], [8.314, 8.174, 10.178], [3.165, 8.117, 2.161], [4.28, 1.106, 3.333], [3.428, 1.035, 8.728], [7.166, 3.961, 6.887], [8.836, 1.63, 7.35], [1.149, 1.917, 6.933], [7.529, 6.682, 6.838], [10.233, 9.82, 8.969], [7.239, 0.342, 4.532], [4.261, 5.926, 1.008], [8.825, 5.601, 4.025], [6.063, 7.012, 8.829], [5.943, 1.834, 7.761]], "Ti": [[2.231, 3.231, 6.485], [0.428, 1.6, 1.889], [2.561, 1.044, 4.102], [4.482, 6.245, 5.087], [7.446, 1.855, 0.789], [4.661, 2.461, 8.972], [1.197, 8.675, 2.414]]}}, "run_times": ["melt and quench on the learned potential PET-MAD-S 1.6 (with VASP's single points, to correct its pressure), 6 runs (98 to 101 atoms): 3,497 to 9,302 s each on 4 vCPUs (AMD EPYC, Intel Xeon).", "r²SCAN+rVV10 relaxation in VASP, 6 runs (98 to 101 atoms): 217 to 903 s each on 16 vCPUs (AMD EPYC, Intel Xeon).", "r²SCAN response to a field in VASP, 4 runs (98 to 101 atoms): 558 to 979 s each on 16 vCPUs (AMD EPYC, Intel Xeon).", "r²SCAN+rVV10 force constants in VASP, 4 runs (98 to 101 atoms): 484 to 845 s each on 16 vCPUs (AMD EPYC, Intel Xeon).", "r²SCAN+rVV10 elastic constants in VASP, 6 runs (98 to 101 atoms): 668 to 1,339 s each on 16 vCPUs (AMD EPYC, Intel Xeon).", "HSE06 levels in VASP, 4 runs (98 to 101 atoms): 81 to 223 s each on 16 vCPUs (AMD EPYC, Intel Xeon).", "r²SCAN optical spectrum in VASP, 4 runs (98 to 101 atoms): 285 to 1,326 s each on 16 vCPUs (AMD EPYC, Intel Xeon)."]}